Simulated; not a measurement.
{"formula": "NaCl", "space_group": "Fm-3m", "property": "an insulator's optical gap, which is its quasiparticle gap less the exciton's binding", "method": {"name": "G₀W₀ with the Bethe–Salpeter equation, starting from the crystal as relaxed in r²SCAN", "program": "dft", "as_run": ["Optical gap by G₀W₀ and the Bethe–Salpeter equation, in the DFT code, from r²SCAN's states on its structure from r²SCAN. Spin–orbit coupling, phonons and the ions' screening are left out."], "by_quantity": ["optical gap: G₀W₀ and the Bethe–Salpeter equation, for the lowest exciton, which may be dark or indirect"], "in_general": "The lowest singlet exciton's binding energy is taken off G₀W₀'s gap from r²SCAN, which copper can make 1 eV too low. Spin–orbit coupling, phonons and the ions' screening are left out. The result missed 45 measured optical gaps above 3 eV by 0.4 eV on average, against HSE06's 0.8. It was 0.3 eV too high in d⁰ and f⁰ oxides under 5 eV, probably partly because our basis is incomplete, and averaged 0.3 too low above 5 eV. The DFT code calculates the quasiparticle levels and solves the equation. Our own scripts extrapolate both in k-points and basis, subtract the binding from the gap, and use the Wannier–Mott formula for an exciton that is too wide.", "caveats": ["No parameter was fitted to measurement, but r²SCAN is G₀W₀'s usual start here because it came nearest to measured gaps in tests, which may have included this crystal."]}, "notes": ["Optical gap by G₀W₀ and the Bethe–Salpeter equation, in the DFT code, from r²SCAN's states on its structure from r²SCAN. Spin–orbit coupling, phonons and the ions' screening are left out."], "values": {"optical_gap_by_G₀W₀_and_the_Bethe–Salpeter_equation_in_eV": 7.68, "energy_of_the_lowest_direct_exciton_by_G₀W₀_and_the_Bethe–Salpeter_equation_in_eV": 7.68, "excess_of_the_least_direct_gap_over_the_band_gap_by_G₀W₀_before_the_exciton_in_eV": 0, "binding_energy_of_the_exciton_that_the_optical_gap_counts_in_eV": 0.94, "band_gap_by_G₀W₀_before_the_exciton_in_eV": 8.62, "is_found_to_have_a_dark_or_weak_lowest_exciton_with_no_bright_line_within_0.4_eV_(counted_as_no_if_its_brightness_isn't_calculated)": false}, "structure": {"cell": {"a": 5.606}, "sites": [["Na", "4a", 0, 0, 0], ["Cl", "4b", 0.5, 0.5, 0.5]], "relaxed_in": "r²SCAN", "starting_structure": "a measured one from the Crystallography Open Database"}, "notes_on_the_results": {"notes": ["Band gap by G₀W₀: 8.62 eV, direct, at Γ.", "On r²SCAN's bands, all moved by one shift, the equation binds the lowest singlet exciton by 1.01 eV below the least direct gap, with an electronic permittivity of 2.21 in the random-phase approximation, after numerical corrections to the 1.05 and 0.99 eV that meshes of 216 and 512 k-points give. On G₀W₀'s own levels, by a run on a coarse mesh, that becomes 0.94 eV.", "The lowest singlet (3 states alike) is bright.", "Optical gap: 7.68 eV, with a numerical error of about 0.07 eV."], "on_the_method": {"uncertainty_of_the_calculation": {"optical gap": "0.07 eV"}}}, "run_times": {"this_calculation": ["G₀W₀@r²SCAN quasiparticle energies with their ground state, 6 runs (2 atoms): from 1 s (2×2×2 k-mesh, 108 bands, 100 eV screening cutoff) to 85 s (2×2×2 k-mesh, 1,478 bands, 600 eV screening cutoff) on 4 vCPUs (Intel Xeon), summing to 2.7 min.", "r²SCAN single point with band energies, 3 runs (2 atoms): from 1 s (1,024 k-points, bands at 53 k-points) to 3 s (6×6×6 k-mesh, bands at 9 k-points) on 4 vCPUs (Intel Xeon), summing to 5 s.", "r²SCAN DFPT permittivity and Born charges with their ground state (2 atoms, 7×7×7 k-mesh): 2 s on 4 vCPUs (Intel Xeon).", "BSE@r²SCAN singlet and triplet excitons with their ground state and RPA screening, 5 runs (2 atoms): from 3 s (5×5×5 k-mesh, 3 valence and 1 conduction band, 35 empty bands in the screening, 50 eV screening cutoff) to 9 s (5×5×5 k-mesh, 3 valence and 7 conduction bands, 115 empty bands in the screening, 110 eV screening cutoff) on 16 vCPUs, summing to 28 s.", "BSE@G₀W₀@r²SCAN singlet exciton with its quasiparticle energies and ground state (2 atoms, 6×6×6 k-mesh, 3 valence and 1 conduction band, 100 empty bands in the screening, 100 eV screening cutoff): 15 s on 16 vCPUs (Intel Xeon).", "Together these used 23 vCPU-minutes."]}}